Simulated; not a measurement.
{"formula": "Pd2CuGe", "space_group": "Cmcm", "property": "Bader charges", "method": {"name": "r²SCAN, with Bader's analysis of the density", "program": "our DFT code", "known_error": "In our tests on over 100 crystals, our DFT code's and VASP's mean charges of an element differed by 0.01 e in the median, and by about 0.3 e at most, in perchlorates, where our DFT code's match a calculation with all the electrons."}, "notes": ["A Bader charge is not an oxidation state: in a salt it's usually smaller, and in an alloy it also counts how the atoms share the space.", "Our own script averages the atoms' charges, and gives any maximum of the density on a bond between two like atoms of a non-metal or metalloid to those atoms.", "Electrons between the atoms, as in an electride, count as an atom's unless the density has a maximum there."], "structure": {"cell": {"a": 7.085, "b": 8.04, "c": 3.952}, "sites": [["Pd", "8g", 0.2119, 0.1225, 0.25], ["Cu", "4c", 0, 0.4043, 0.25], ["Ge", "4c", 0, 0.8111, 0.25]], "relaxed_in": "r²SCAN", "starting_structure": "a calculated one from the Alexandria database"}, "values": {"mean_charges_e": {"Pd": -0.3, "Cu": 0.19, "Ge": 0.4}, "mean_basin_volumes_Å3": {"Pd": 15.8, "Cu": 11.5, "Ge": 13.1}}, "ground_state": {"method": "r²SCAN", "program": "our DFT code", "energy_above_hull_meV_per_atom": 75, "magnetic_order": "none"}, "run_times": {"this_property": ["Our DFT code, r²SCAN single point with Bader charges (8 atoms, 792 k-points): 34 s on 4 vCPUs (AMD EPYC)."]}}